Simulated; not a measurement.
{"formula": "Ag5BiTe6", "space_group": "C2/m", "property": "orbital make-up of the electronic states", "method": {"name": "r²SCAN+rVV10, with Löwdin's projections of the states", "program": "our DFT code", "known_error": "In our tests on 61 crystals, our DFT code and VASP agreed within 0.05 eV on a centre and 1 point on a share nine times in ten, but another choice of orbitals often changes a share by 10 to 60% of itself, and typically moves a centre by 0.1 eV, or by 0.3 for an early metal's d and 0.7 for a metal's p."}, "notes": ["Our DFT code projects the states on free atoms' orbitals, made orthogonal by Löwdin's method, and our own script averages over energy, so counts and shares are approximate.", "A shell's centre is the mean energy of the middle 80% of its filled states, over all its element's atoms, and its marks are the means around their 10% and 90% points. Its count includes its share of the bonds, so a formally empty shell has one too.", "Energies are from the Fermi level, and states are counted down to −12 eV, or −17 for Bi 6s, Bi 6p, Te 5s and Te 5p. A shell may have gaps between its marks, so its centre is a mean and needn't be a level. Weight in a distant band can pull a mark far out, and the centre too.", "Densities of states are of both spins, and are converged to about 5%, except beside narrow peaks and in dips. Those at the Fermi level are averaged over about 0.1 eV, so beside a steep edge they take in its tail.", "The rest of the states lies in shells that aren't named, such as most elements' outer s, or in no orbital, as between the atoms. Most metals' empty p shells aren't projected on, so their neighbours' counts and shares take in part of that weight.", "These states are calculated without spin–orbit coupling, which would split Bi 6p and Te 5p."], "values": {"filled_shells": {"Ag 4d": {"electrons_per_atom": 9.8, "centre_eV": -4.43, "lower_mark_eV": -5.2, "upper_mark_eV": -3.1}, "Bi 6s": {"electrons_per_atom": 1.9, "centre_eV": -10.95, "lower_mark_eV": -13.0, "upper_mark_eV": -5.0}, "Bi 6p": {"electrons_per_atom": 2.7, "centre_eV": null, "lower_mark_eV": null, "upper_mark_eV": -1.0}, "Te 5s": {"electrons_per_atom": 1.9, "centre_eV": -11.26, "lower_mark_eV": -12.2, "upper_mark_eV": -6.8}, "Te 5p": {"electrons_per_atom": 4.5, "centre_eV": -2.8, "lower_mark_eV": -5.3, "upper_mark_eV": -0.5}}, "states_at_the_fermi_level_per_eV_per_atom": 0.53, "mean_states_per_eV_per_atom_in_ranges_from_the_fermi_level": {"−1.5 to 0 eV": 0.61, "−0.3 to 0 eV": 0.54, "0 to 0.3 eV": 0.52, "0 to 1.5 eV": 0.25}, "shares_at_the_fermi_level_percent": {"Te 5p": 76, "Ag 4d": 14, "Bi 6p": 3, "Te 5s": 1, "Bi 6s": 1, "the rest": 5}, "states_at_the_fermi_level_per_eV_per_atom_of_its_element": {"Ag 4d": 0.17, "Bi 6s": 0.082, "Bi 6p": 0.19, "Te 5s": 0.014, "Te 5p": 0.81}}, "structure": {"cell": {"a": 7.228, "b": 12.516, "c": 7.244, "beta": 109.66}, "sites": [["Ag", "2a", 0, 0, 0], ["Ag", "4g", 0, 0.3446, 0], ["Ag", "4h", 0, 0.1694, 0.5], ["Bi", "2d", 0, 0.5, 0.5], ["Te", "4i", 0.2301, 0, 0.7487], ["Te", "8j", 0.2551, 0.3254, 0.7634]], "relaxed_in": "r²SCAN+rVV10", "starting_structure": "a calculated one from the Alexandria database"}, "ground_state": {"method": "r²SCAN+rVV10", "program": "our DFT code", "energy_above_hull_meV_per_atom": 47, "magnetic_order": "none"}, "notes_on_the_results": {"notes": ["Part of Bi 6p lies far down, among the s bands, which pull its lower mark down to −10.1 eV, and can pull its centre too, which comes out at −3.91 eV, so neither is given as a value.", "Within 1.5 eV of the Fermi level the density of states, per eV and atom and averaged over about 0.1 eV, is highest (0.67) at −0.90 eV. Unaveraged, it is under 0.002, as in a gap or a very light band, from about +0.88 to +1.08 eV."]}, "run_times": {"this_property": ["Our DFT code, r²SCAN+rVV10 single point with density of states (12 atoms, 180 k-points, 1,210-point k-mesh for the density of states): 1.9 min on 16 vCPUs (Intel Xeon)."]}}